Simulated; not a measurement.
{"formula": "NiGaAlO4", "space_group": "Imma", "property": "effective masses", "method": {"name": "r²SCAN+U without spin–orbit coupling or phonons, as the bare bands' conductivity masses, averaged over each edge's carriers at 300 K", "program": "The DFT code and BoltzTraP2 26.3.1", "known_error": "We have no test on magnets, whose masses depend strongly on the functional and the U."}, "notes": ["A carrier's mass is the harmonic mean over directions.", "The distance to the next band is the least at one k-point, among the states within 0.1 eV of the edge.", "The moments are held in their order, which a real crystal may have lost at 300 K. Another order, even of nearly the same energy, can halve or double a heavy mass.", "Values are capped at 50 mₑ. A heavier mass is only rough, and the interpolation's noise can make it far too light.", "These masses can depend strongly on the U, and with the same U two codes differed by a quarter in one of our tests. Real carriers in such a crystal may hop as small polarons, which are left out.", "The remaining notes are on the crystal's structure and ground state.", "In our tests on oxides of divalent Mn or Ni, the gap in r²SCAN with a U was mostly too narrow, by up to 1.8 eV.", "r²SCAN+U can choose the wrong magnetic order, or give one to a crystal that really has none."], "structure": {"cell": {"a": 5.703, "b": 5.795, "c": 8.182}, "sites": [["Ni", "4c", 0.25, 0.25, 0.25], ["Ga", "4e", 0, 0.25, 0.6332], ["Al", "4a", 0, 0, 0], ["O", "8h", 0, 0.0043, 0.23], ["O", "8i", 0.2283, 0.25, 0.9989]], "relaxed_in": "r²SCAN+U (U = 2.4 eV on Ni)", "starting_structure": "a calculated one, made by putting other elements into a structure from the Materials Project or the Crystallography Open Database and relaxing it with the learned potential PET-OMat"}, "values": {"electron_mass_mₑ": 0.35, "electron_masses_by_direction_mₑ": {"along a": 0.32, "along c": 0.35, "along b": 0.39}, "electron_density_of_states_mass_mₑ": 0.35, "effective_density_of_conduction_states_at_300_K_per_cm3": 5.1e+18, "distance_to_the_next_conduction_band_of_its_spin_eV": 1.14, "hole_mass_mₑ": 2.4, "hole_masses_by_direction_mₑ": {"along a": 0.88, "along b": 7.4, "along c": "over 50"}, "hole_density_of_states_mass_mₑ": 5.1, "effective_density_of_valence_states_at_300_K_per_cm3": 2.9e+20, "distance_to_the_next_valence_band_of_its_spin_eV": 0.13}, "ground_state": {"method": "r²SCAN+U", "program": "dft", "energy_above_hull_meV_per_atom": 0, "magnetic_order": "antiferromagnetic"}, "notes_on_the_results": {"notes": ["Holes: 0.88 mₑ along a, 7.44 along b and 2900 along c, with a harmonic mean of 2.36. Their density-of-states mass, with all bands and valleys, is 5.11 mₑ. At the edge's own wavevector, the next band of its spin lies 0.19 eV lower. Among the states within 0.1 eV of the edge, that vertical distance falls to about 0.13 eV.", "The magnetic cell is twice as large as the crystal's primitive cell. That folds the bands, so the next band can be the same one, brought from another wavevector."]}, "run_times": {"this_property": ["r²SCAN+U single point with band energies, 7 runs (28 atoms, 150 k-points, spin-polarised): from 14 s (bands at 1 k-point) to 72 s (bands at 320 k-points) on 16 vCPUs (AMD EPYC), summing to 4.9 min.", "BoltzTraP2, band interpolation and Boltzmann transport (28 atoms, 6 bands, 466 irreducible k-points): 13 s on 4 vCPUs (AMD EPYC).", "Together these used 79 vCPU-minutes."]}}